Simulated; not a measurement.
{"formula": "Fe14GaGe", "space_group": "Cmmm", "property": "magnetic ground state among collinear orders", "method": {"name": "r²SCAN", "program": "dft", "known_error": "On metals of V to Ni other than oxides and halides in our tests, it told rightly whether a magnet has a net moment or is an antiferromagnet in 82 of 96, made strong magnets' net moments 14% too large on average, and gave moments to 13 of 22 that have no magnetic order. Its competing phases and elements may have used one too. Put on one zero, their energies agreed within 0.13 meV per atom in nine of ten, but about one magnetic run in fifty ended in another state."}, "notes": ["The moments are spins alone, and a site's is that within a sphere whose radius is about 0.4 of its atom's shortest bond.", "A label such as Fe1 counts that element's sites, in the structure's order.", "Moments that are too large can reverse the polarisation's sign, as they do in iron.", "r²SCAN puts the magnetic metals Cr, Fe and Co too low in energy beside many of their compounds, so one that has been made can seem unstable, most of all where that element is among its competing phases.", "In our tests r²SCAN made most magnetic metals' net moments too large, a few by over half. A weak moment can be several times too large, and even a large one may not be real."], "caution": "Some of these results are doubtful; see the notes after them.", "structure": {"cell": {"a": 5.994, "b": 8.007, "c": 7.979}, "sites": [["Fe", "2a", 0, 0, 0], ["Fe", "2b", 0.5, 0, 0], ["Fe", "4e", 0.25, 0.25, 0], ["Fe", "4f", 0.25, 0.25, 0.5], ["Fe", "8n", 0, 0.2503, 0.2537], ["Fe", "8o", 0.2498, 0, 0.2452], ["Ga", "2c", 0.5, 0, 0.5], ["Ge", "2d", 0, 0, 0.5]], "relaxed_in": "r²SCAN", "starting_structure": "a calculated one from the Alexandria database"}, "values": {"magnetic_order": "ferromagnetic", "kind_of_order_is_decided_in_this_method": true, "net_moment_μB_per_formula_unit": 36.32, "magnetisation_T": 2.21, "site_moments_μB": {"Fe1": 2.78, "Fe2": 2.76, "Fe3": 2.85, "Fe4": 2.56, "Fe5": 2.77, "Fe6": 2.73, "Ga": -0.12, "Ge": -0.11}, "spin_polarisation_at_fermi_level_percent": -32, "list_of_orders": [{"order": "parallel spins", "energy_meV_per_magnetic_atom": 0}, {"order": "spins opposed in none of the Fe1–Fe6 pairs at 2.46 Å, none of the Fe2–Fe6 pairs at 2.47 Å, half of the Fe4–Fe5 pairs at 2.47 Å and none of the Fe4–Fe4 pairs at 3.00 Å", "energy_meV_per_magnetic_atom": 52}, {"order": "spins opposed in none of the Fe1–Fe6 pairs at 2.46 Å, none of the Fe2–Fe6 pairs at 2.47 Å, half of the Fe4–Fe5 pairs at 2.47 Å and all of the Fe4–Fe4 pairs at 3.00 Å", "energy_meV_per_magnetic_atom": 61}, {"order": "spins opposed in all of the Fe1–Fe6 pairs at 2.46 Å, none of the Fe2–Fe6 pairs at 2.47 Å, none of the Fe4–Fe5 pairs at 2.47 Å and none of the Fe4–Fe4 pairs at 3.00 Å", "energy_meV_per_magnetic_atom": 107}]}, "ground_state": {"method": "r²SCAN", "program": "dft", "energy_above_hull_meV_per_atom": 28}, "notes_on_the_results": {"notes": ["By their coarse meshes of k-points, the list's energies can be several meV off.", "The polarisation is averaged over about 0.1 eV, and is negative since it favours the minority spin.", "This is the lowest state found from 45 collinear starts. The list's distances and energies, per Fe, are from rougher runs with fewer k-points, on the structure relaxed from parallel spins. With the two compared states relaxed and with the full k-points, the best other state lies 49 meV per Fe higher. The list leaves out further states, from +96 up."]}}